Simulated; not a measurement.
{"formula": "BaMgCuSn2", "space_group": "I-4m2", "property": "optical response and colour of a metal", "method": {"name": "r²SCAN", "program": "dft", "known_error": "In our tests on 21 metals, its reflectance near 633 nm missed the measured one by 4 percentage points in the median, but by 19 to 28 in copper, TiN and AuAl₂, and in an earlier test by 38 in VN."}, "notes": ["The spectrum is that of independent particles, without local fields or spin–orbit coupling. The free electrons' damping isn't calculated, but taken as 0.1 eV. The transitions between bands are smeared by 0.1 eV, and their lifetimes, which would smooth peaks and dips, are left out.", "A reflectance is a flat surface's at normal incidence, and the colour is that of its mirror reflection in daylight. They and ε are means over polarisations. The film is free-standing and has that mean ε, and the sunlight is AM1.5G. The sphere is far smaller than the wavelength, and a value for a range is a mean over photon energy.", "r²SCAN puts the filled d bands of Cu too high, so any transitions from them begin too low, in a true metal by some tenths of an eV.", "The lowest plasmon is taken as the first energy at which ε₁ rises through zero with an ε₂ under 2, or under 5 if that zero is sharp. The strongest peak of energy loss can lie far higher. Over 8 eV ε₁ often grazes zero, so the plasmon can be many eV wide, and another zero could have counted. Its energy hasn't been tested against measurement."], "structure": {"cell": {"a": 4.725, "c": 11.869}, "sites": [["Ba", "2a", 0, 0, 0], ["Mg", "2c", 0, 0.5, 0.25], ["Cu", "2d", 0, 0.5, 0.75], ["Sn", "4e", 0, 0, 0.3766]], "relaxed_in": "r²SCAN", "starting_structure": "a calculated one from the Alexandria database"}, "values": {"unscreened_plasma_energy_of_free_electrons_eV": 3.91, "least_unscreened_plasma_energy_over_polarisations_eV": 3.28, "polarisation_of_plasmon_and_onset": "across c", "lowest_plasmon_eV": 11.7, "interband_onset_eV": null, "reflectance_percent": {"450 nm": 45, "550 nm": 50, "633 nm": 45, "650 nm": 44}, "permittivity_at_633_nm": {"ε1": 6.2, "ε2": 15}, "interband_ε2": {"0.5 eV": 20, "0.75 eV": 12, "1 eV": 8.6, "1.25 eV": 19, "1.5 eV": 18, "2 eV": 16, "3 eV": 12, "5 eV": 6.0}, "colour_CIELAB": {"L*": 76, "a*": -4, "b*": 3, "C*": 5}, "sunlight_absorbed_by_an_opaque_piece_percent": 51, "daylight_through_a_10_nm_film_percent": 26, "width_of_hyperbolic_range_eV": 0.0, "absorption_of_a_small_sphere_in_water_um2_per_um3": {"400 to 700 nm": 15, "700 to 1350 nm": 7.4}, "mean_interband_ε2_from_800_to_2500_nm": 15}, "ground_state": {"method": "r²SCAN", "program": "dft", "energy_above_hull_meV_per_atom": 68, "magnetic_order": "none"}, "notes_on_the_results": {"notes": ["The free electrons' plasma energy is 3.91 eV (4.2 across c and 3.3 along c). The plasmon is given for light polarised across c, where the crystal conducts best. That polarisation's ε₁ first rises through zero at 1.09 eV, but with an ε₂ of 7.8 that is too damped to count as a plasmon. The lowest zero that is sharp, or has little loss, is the plasmon at 11.70 eV.", "Up to 8 eV, the mean ε₂ of the transitions between bands has local peaks of 20 at 0.5 eV, 19 at 1.4 eV, 18 at 2.2 eV and 13 at 3.8 eV. For light polarised across c, the ε₂ of the transitions between bands is already over 1 at 0.3 eV, the lowest energy that is looked at, so no onset is given. A clear window, in which it stays under 1 just above the plasmon, is looked for only where the plasmon lies under 5 eV.", "At 633 nm, by axis, ε is 9.8 + 12i across c and −0.95 + 22i along c. Depending on the polarisation, it reflects 40% across c and 56% along c, a contrast of 16 points.", "Between 0.5 and 5 eV, a small sphere of it in water absorbs with its most prominent peak at 1.03 eV, where its cross-section for each volume is 9.9 μm² per μm³ and ε is −2.6 + 7.7i for the polarisation that absorbs most. By 5 eV that cross-section has risen further, to 88. The sphere's plasmon needs ε₁ near −3.5 and a small ε₂.", "From 1.54 eV to 3.58 eV, ε₁ is negative for one polarisation and positive for another, and that is the widest of several such stretches. But to count as hyperbolic it has to be larger in size than ε₂ in both, and no such range is 0.05 eV wide. Within that stretch it comes nearest at 2.88 eV, where ε is 3.5 + 12i across c and −3.7 + 12i along c."]}, "run_times": {"this_property": ["r²SCAN single point with independent-particle optics (5 atoms, 512 k-points, 76 bands, k·p interpolation between the k-points): 71 s on 4 vCPUs (AMD EPYC)."]}}